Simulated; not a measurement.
{"formula": "Sr2MnGe2OS6", "space_group": "P-42_1m", "property": "band gap and magnetic moments under pressure", "method": {"name": "r²SCAN, from cells of slightly less and more volume with the shape and atoms relaxed, at 0 K", "program": "dft", "known_error": "In our tests of r²SCAN on nine mostly stiff crystals without moments, the gap's dE/d ln V was on average 1.0 eV from the measured one and its dE/dP 7 meV per GPa, though a soft crystal's error per GPa can be many times that, and those tests say nothing of a magnet's slopes."}, "notes": ["The remaining notes are on the crystal's structure and ground state.", "r²SCAN can choose the wrong magnetic order, or give one to a crystal that really has none."], "caution": "The crystal's structure or ground state is in some doubt; see the notes after the results.", "structure": {"cell": {"a": 9.543, "c": 6.215}, "sites": [["Sr", "4e", 0.1577, 0.6577, 0.4956], ["Mn", "2a", 0, 0, 0], ["Ge", "4e", 0.3748, 0.8748, 0.0851], ["O", "2c", 0, 0.5, 0.7969], ["S", "4e", 0.3662, 0.8662, 0.7391], ["S", "8f", 0.062, 0.1795, 0.7483]], "relaxed_in": "r²SCAN", "starting_structure": "a measured one from the Crystallography Open Database"}, "values": {"gap_slope_with_pressure_meV_per_GPa": -30.6, "gap_slope_with_log_volume_eV": 1.41, "least_direct_gap_slope_with_log_volume_eV": 1.41, "log_moment_slope_with_log_volume": 0.05, "hydrostatic_bulk_modulus_GPa": 46.1}, "ground_state": {"method": "r²SCAN", "program": "dft", "energy_above_hull_meV_per_atom": 0, "band_gap_eV": 2.41, "magnetic_order": "antiferromagnetic"}, "notes_on_the_results": {"notes": ["With 2% less and more volume (steps of 0.02 in ln V), and the shape and atoms relaxed, in the same magnetic order, the pressure changes by +0.96 and −0.88 GPa, which is a bulk modulus of 46.1 GPa. Each 1% of volume changes a by 0.32% and c by 0.35%.", "The r²SCAN gap changes by −30 meV when squeezed and by +26 meV when stretched, so dE/d ln V is 1.41 eV and dE/dP is −30.6 meV per GPa.", "The gap stays direct, so the least direct gap has nearly the same slope.", "The integral of the spin density's size, which is 0.41 μB per atom, changes by −0.11% when squeezed and by +0.10% when stretched, so d ln m/d ln V is 0.05.", "The remaining notes are on the crystal's structure and ground state.", "Without a U, the gap in r²SCAN of a compound with moments on an open d shell can be several times too narrow."]}, "run_times": {"this_property": ["r²SCAN relaxation in a fixed cell, 5 runs (24 atoms, 72 k-points, spin-polarised): from 34 s (2 steps) to 74 s (5 steps) on 16 vCPUs (AMD EPYC), summing to 4.7 min.", "r²SCAN single point with band energies, 3 runs (24 atoms, 72 k-points, bands at 47 k-points, spin-polarised): 59 to 78 s each on 16 vCPUs (AMD EPYC), summing to 3.3 min.", "Together these used 2.1 vCPU-hours."]}}